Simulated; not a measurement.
{"formula": "Cr2SiO4", "space_group": "Fddd", "property": "the elastic constants, and the bulk, shear and Young's moduli", "method": {"name": "small strains, starting from the crystal as relaxed in rev-vdW-DF2", "program": "VASP 6.6.1", "run_in": "rev-vdW-DF2", "as_run": ["VASP strained the relaxed crystal, in rev-vdW-DF2."], "by_quantity": ["bulk modulus: rev-vdW-DF2, Hill's mean"], "in_general": "The cell is strained slightly along each independent direction, its atoms are relaxed, and the elastic constants are read from the stresses, in the ground state's own method and magnetic order. The moduli are Hill's means for a dense polycrystal at 0 K. They say how a perfect crystal gives at first, and nothing of when it yields or breaks. Our DFT code, VASP or ABINIT gives the forces and stresses, and our own scripts fit the constants to them. Outside our DFT code they also relax the atoms, and they correct VASP's stress for its cutoff."}, "notes": ["VASP strained the relaxed crystal, in rev-vdW-DF2."], "caution": "Some of these results are doubtful; see the notes after them.", "structure": {"origin_choice": 2, "cell": {"a": 5.737, "b": 9.618, "c": 11.027}, "sites": [["Cr", "16f", 0.125, 0.5015, 0.125], ["Si", "8a", 0.125, 0.125, 0.125], ["O", "32h", 0.0467, 0.2692, 0.4507]], "relaxed_in": "rev-vdW-DF2", "starting_structure": "a measured one from the Crystallography Open Database"}, "values": {"bulk_modulus_in_GPa": 115, "shear_modulus_in_GPa": 63, "Young's_modulus_in_GPa": 160}, "notes_on_the_results": {"notes": ["Elastic constants in GPa (atoms relaxed under strains of about 1%, x along a and y in the plane of a and b): C₁₁ = 313, C₁₂ = 48.0, C₁₃ = 160, C₂₂ = 94.0, C₂₃ = 60.9, C₃₃ = 337, C₄₄ = 47.5, C₅₅ = 84.0, C₆₆ = 51.9.", "A polycrystal, by Hill's mean: bulk modulus 115 GPa, shear modulus 63.3 GPa, Young's modulus 160 GPa, Poisson's ratio 0.27. The crystal is so anisotropic that the mean is only a rough guide, since Reuss's and Voigt's bounds put the bulk modulus between 86.7 and 142 GPa."]}, "run_times": {"this_calculation": ["The learned potential PET-OMat, finite-difference Hessian to precondition DFT's relaxation, 7 runs (14 atoms): 14 to 16 s each on 4 vCPUs (AMD EPYC), summing to 1.8 min.", "VASP, rev-vdW-DF2 relaxation in a fixed cell for the elastic constants, 7 runs (14 atoms, 135 k-points, spin-polarised): from 4.7 min (2 steps) to 32 min (8 steps) on 16 vCPUs (AMD EPYC), summing to 2.3 h.", "Together these used 37 vCPU-hours."]}}